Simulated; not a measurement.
{"formula": "Sr6InAl", "space_group": "I4/mmm", "property": "Bader charges", "method": {"name": "r²SCAN, with Bader's analysis of the density", "program": "our DFT code", "known_error": "In our tests on over 100 crystals, our DFT code's and VASP's mean charges of an element differed by 0.01 e in the median, and by about 0.3 e at most, in perchlorates, where our DFT code's match a calculation with all the electrons."}, "notes": ["Sites are numbered by element in the order of the structure's list, and are given only where an element's atoms differ by 0.05 e or more.", "A Bader charge is not an oxidation state: in a salt it's usually smaller, and in an alloy it also counts how the atoms share the space.", "Our own script averages the atoms' charges, and gives any maximum of the density on a bond between two like atoms of a non-metal or metalloid to those atoms.", "Electrons between the atoms, as in an electride, count as an atom's unless the density has a maximum there."], "structure": {"cell": {"a": 5.777, "c": 21.103}, "sites": [["Sr", "4e", 0, 0, 0.2502], ["Sr", "8g", 0, 0.5, 0.0916], ["In", "2a", 0, 0, 0], ["Al", "2b", 0, 0, 0.5]], "relaxed_in": "r²SCAN", "starting_structure": "a calculated one from the Alexandria database"}, "values": {"mean_charges_e": {"Sr": 0.66, "In": -2.0, "Al": -1.96}, "charges_of_unlike_sites_e": {"Sr1": -0.22, "Sr2": 1.1}, "mean_basin_volumes_Å3": {"Sr": 39.3, "In": 59.1, "Al": 57.0}}, "ground_state": {"method": "r²SCAN", "program": "our DFT code", "energy_above_hull_meV_per_atom": 72, "magnetic_order": "none"}, "run_times": {"this_property": ["Our DFT code, r²SCAN single point with Bader charges (8 atoms, 243 k-points): 18 s on 4 vCPUs (AMD EPYC)."]}}